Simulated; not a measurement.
{"formula": "PO2F", "space_group": "P2_12_12_1", "property": "Raman spectrum", "method": {"name": "harmonic modes at Γ, from force constants by displacements in r²SCAN+rVV10, and Born charges and Raman tensors by perturbation theory in r²SCAN, with Placzek's formula for a powder's areas at 532 nm and 300 K, off resonance", "program": "The DFT code, with our own scripts for the modes, their symmetries and their areas", "known_error": "In our tests on 40 insulators, half of 110 measured Raman lines were met within 1.4%, and nine in ten within 7%; the line of largest area was the one that is measured strongest in 8 of 10 crystals (whose spectra we took from memory), and no efficiency was set against a measured one."}, "notes": ["Strongest means of largest area. Widths aren't calculated, and a narrow line may stand taller.", "Only a few kinds of bond are examined in naming a mode's motion, so it may also stretch others.", "Stability away from Γ wasn't calculated.", "The remaining notes are on the crystal's structure and ground state.", "The gap in r²SCAN+rVV10 is typically 20 to 30% too narrow, by our tests."], "caution": "The crystal's structure or ground state is in some doubt; see the notes after the results.", "values": {"lines_allowed_by_symmetry": 45, "strongest_line_cm-1": 604, "strongest_line_percent_of_area": 33, "strongest_line_efficiency_1e-9_per_cm_per_sr": 58, "total_efficiency_1e-9_per_cm_per_sr": 180, "lines": [{"frequency_cm-1": 55, "symmetry": "B2", "area_percent_of_strongest": "<1", "kinetic_energy_and_motion": "O 75%"}, {"frequency_cm-1": 63, "symmetry": "B1", "area_percent_of_strongest": "<1", "kinetic_energy_and_motion": "P 37%, O 36%, F 27%"}, {"frequency_cm-1": 70, "symmetry": "A", "area_percent_of_strongest": 3, "kinetic_energy_and_motion": "O 65%, F 25%"}, {"frequency_cm-1": 75, "symmetry": "A", "area_percent_of_strongest": 2, "kinetic_energy_and_motion": "F 41%, P 32%, O 27%"}, {"frequency_cm-1": 96, "symmetry": "B3", "area_percent_of_strongest": 11, "kinetic_energy_and_motion": "O 48%, F 41%"}, {"frequency_cm-1": 96, "symmetry": "A", "area_percent_of_strongest": "<1", "kinetic_energy_and_motion": "O 51%, F 31%, P 19%"}, {"frequency_cm-1": 109, "symmetry": "B1", "area_percent_of_strongest": "<1", "kinetic_energy_and_motion": "O 60%, F 36%"}, {"frequency_cm-1": 113, "symmetry": "B2", "area_percent_of_strongest": "<1", "kinetic_energy_and_motion": "F 48%, P 27%, O 25%"}, {"frequency_cm-1": 135, "symmetry": "B3", "area_percent_of_strongest": 2, "kinetic_energy_and_motion": "O 48%, F 46%"}, {"frequency_cm-1": 186, "symmetry": "B3", "area_percent_of_strongest": 3, "kinetic_energy_and_motion": "O 73%"}, {"frequency_cm-1": 199, "symmetry": "A", "area_percent_of_strongest": 8, "kinetic_energy_and_motion": "O 62%, F 27%"}, {"frequency_cm-1": 251, "symmetry": "B1", "area_percent_of_strongest": "<1", "kinetic_energy_and_motion": "O 71%, F 21%"}, {"frequency_cm-1": 253, "symmetry": "B2", "area_percent_of_strongest": 10, "kinetic_energy_and_motion": "F 59%, O 41%"}, {"frequency_cm-1": 281, "symmetry": "B1", "area_percent_of_strongest": 6, "kinetic_energy_and_motion": "F 74%, O 26%"}, {"frequency_cm-1": 294, "symmetry": "B2", "area_percent_of_strongest": 20, "kinetic_energy_and_motion": "O 55%, F 37%"}, {"frequency_cm-1": 333, "symmetry": "A", "area_percent_of_strongest": 15, "kinetic_energy_and_motion": "F 53%, O 37%"}, {"frequency_cm-1": 334, "symmetry": "B3", "area_percent_of_strongest": 11, "kinetic_energy_and_motion": "F 51%, O 32%, P 16%"}, {"frequency_cm-1": 376, "symmetry": "A", "area_percent_of_strongest": 20, "kinetic_energy_and_motion": "O 49%, P 32%, F 19%"}, {"frequency_cm-1": 378, "symmetry": "B3", "area_percent_of_strongest": 3, "kinetic_energy_and_motion": "O 48%, P 33%, F 19%"}, {"frequency_cm-1": 383, "symmetry": "A", "area_percent_of_strongest": 4, "kinetic_energy_and_motion": "O 73%, F 24%"}, {"frequency_cm-1": 388, "symmetry": "B3", "area_percent_of_strongest": "<1", "kinetic_energy_and_motion": "O 74%, F 24%"}, {"frequency_cm-1": 391, "symmetry": "B1", "area_percent_of_strongest": "<1", "kinetic_energy_and_motion": "O 53%, F 34%"}, {"frequency_cm-1": 397, "symmetry": "B2", "area_percent_of_strongest": 1, "kinetic_energy_and_motion": "O 56%, F 32%"}, {"frequency_cm-1": 467, "symmetry": "B3", "area_percent_of_strongest": "<1", "kinetic_energy_and_motion": "O 48%, P 41%"}, {"frequency_cm-1": 468, "symmetry": "A", "area_percent_of_strongest": 2, "kinetic_energy_and_motion": "O 46%, P 44%"}, {"frequency_cm-1": 487, "symmetry": "B2", "area_percent_of_strongest": "<1", "kinetic_energy_and_motion": "O 69%, F 16%, P 16%"}, {"frequency_cm-1": 490, "symmetry": "B1", "area_percent_of_strongest": "<1", "kinetic_energy_and_motion": "O 70%, P 15%"}, {"frequency_cm-1": 553, "symmetry": "B1", "area_percent_of_strongest": "<1", "kinetic_energy_and_motion": "O 67%, P 28%"}, {"frequency_cm-1": 566, "symmetry": "B2", "area_percent_of_strongest": "<1", "kinetic_energy_and_motion": "O 63%, P 31%"}, {"frequency_cm-1": 604, "symmetry": "A", "area_percent_of_strongest": 100, "kinetic_energy_and_motion": "O 44%, P 43%"}, {"frequency_cm-1": 607, "symmetry": "B3", "area_percent_of_strongest": "<1", "kinetic_energy_and_motion": "O 44%, P 42%"}, {"frequency_cm-1": 772, "symmetry": "B1", "area_percent_of_strongest": "<1", "kinetic_energy_and_motion": "P 78%, O 21%; stretches P–O"}, {"frequency_cm-1": 785, "symmetry": "B2", "area_percent_of_strongest": "<1", "kinetic_energy_and_motion": "P 74%, O 25%; stretches P–O"}, {"frequency_cm-1": 910, "symmetry": "B2", "area_percent_of_strongest": "<1", "kinetic_energy_and_motion": "F 63%, P 31%; stretches P–F"}, {"frequency_cm-1": 911, "symmetry": "B1", "area_percent_of_strongest": "<1", "kinetic_energy_and_motion": "F 62%, P 31%; stretches P–F"}, {"frequency_cm-1": 956, "symmetry": "A", "area_percent_of_strongest": 20, "kinetic_energy_and_motion": "F 53%, P 39%; stretches P–F"}, {"frequency_cm-1": 965, "symmetry": "B3", "area_percent_of_strongest": "<1", "kinetic_energy_and_motion": "F 35%, O 33%, P 31%; stretches P–O and P–F"}, {"frequency_cm-1": 970, "symmetry": "A", "area_percent_of_strongest": 5, "kinetic_energy_and_motion": "O 80%, P 16%; stretches P–O"}, {"frequency_cm-1": 971, "symmetry": "B3", "area_percent_of_strongest": "<1", "kinetic_energy_and_motion": "O 55%, P 25%, F 20%; stretches P–O"}, {"frequency_cm-1": 1103, "symmetry": "B1", "area_percent_of_strongest": "<1", "kinetic_energy_and_motion": "O 92%; stretches P–O"}, {"frequency_cm-1": 1125, "symmetry": "B2", "area_percent_of_strongest": "<1", "kinetic_energy_and_motion": "O 91%; stretches P–O"}, {"frequency_cm-1": 1354, "symmetry": "B1", "area_percent_of_strongest": "<1", "kinetic_energy_and_motion": "O 59%, P 40%; stretches P–O"}, {"frequency_cm-1": 1375, "symmetry": "A", "area_percent_of_strongest": 50, "kinetic_energy_and_motion": "O 58%, P 41%; stretches P–O"}, {"frequency_cm-1": 1399, "symmetry": "B3", "area_percent_of_strongest": 2, "kinetic_energy_and_motion": "O 58%, P 42%; stretches P–O"}, {"frequency_cm-1": 1404, "symmetry": "B2", "area_percent_of_strongest": 1, "kinetic_energy_and_motion": "O 56%, P 44%; stretches P–O"}], "optical_modes_by_where_symmetry_allows_them": {"Raman": "12A", "Raman and infrared": "11B1 + 11B2 + 11B3"}, "mean_electronic_permittivity": 2.32}, "structure": {"cell": {"a": 4.597, "b": 4.745, "c": 8.902}, "sites": [["P", "4a", 0.3104, 0.1588, 0.0941], ["O", "4a", 0.134, 0.2812, 0.9558], ["O", "4a", 0.2365, 0.2608, 0.2421], ["F", "4a", 0.2192, 0.158, 0.5698]], "relaxed_in": "r²SCAN+rVV10", "starting_structure": "a calculated one from the Open Quantum Materials Database"}, "ground_state": {"method": "r²SCAN+rVV10", "program": "dft", "energy_above_hull_meV_per_atom": 15, "magnetic_order": "none"}, "notes_on_the_results": {"notes": ["In the vibration at 604 cm⁻¹, with the largest move of an atom taken as 0.1 Å, the first-order changes of length include +0.02 to +0.10 Å for P–O (1.44 to 1.58 Å long, and changing most at 1.58) and +0.03 Å for P–F (1.52 Å long).", "For the three strongest lines, the sites with at least 15% of the kinetic energy are: P (43%), O1 (23%) and O2 (22%) in the A line at 604 cm⁻¹; O2 (58%) and P (41%) in the A line at 1375 cm⁻¹; O2 (51%) and F (37%) in the B2 line at 294 cm⁻¹. An element's sites are numbered in the structure's order.", "Polar modes are given at their transverse frequencies, with only the Raman area that is scattered within about 15 cm⁻¹ of those. Their longitudinal and oblique waves scatter at other frequencies, up to 1428 cm⁻¹, and are left out of the lines, the total and the shares.", "The remaining notes are on the crystal's structure and ground state.", "The crystal's relaxation moved far from the starting structure."]}, "run_times": {"this_property": ["r²SCAN+rVV10 finite-difference Γ-point phonons with their ground state (16 atoms, 48 k-points): 69 s on 16 vCPUs (Intel Xeon).", "r²SCAN DFPT permittivity and Born charges with their ground state (16 atoms, 48 k-points, further k-points of its own for the field's response): 12 s on 16 vCPUs (AMD EPYC).", "r²SCAN DFPT Raman tensors and χ⁽²⁾ with their ground state (16 atoms, 32 k-points, further k-points of its own for the field's response): 18 s on 16 vCPUs (AMD EPYC).", "Together these used 26 vCPU-minutes."]}}